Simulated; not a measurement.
{"formula": "BaP10", "space_group": "Cmc2_1", "property": "electronic permittivity and Born charges", "method": {"name": "HSE06 perturbation theory, with the ions held, on the structure from r²SCAN", "program": "dft", "known_error": "In our tests of HSE06 on 19 crystals without moments, the electronic permittivity was typically 2% from the measured one, and at worst 35% too low."}, "notes": ["Those differ slightly, which adds to the error of any difference between the runs, and can by itself fail a check.", "The indices and the reflectance, at normal incidence, hold well below the gap and above the vibrations, and the polarisability is by Clausius and Mossotti's relation. A single permittivity is a mean over directions, and the single index and the reflectance follow from the mean electronic permittivity. The principal indices are listed lowest first, and the birefringence is their spread.", "Tensors have x along a and y in the plane of a and b, and a Born tensor is that of the atom at its site's listed position, with a row for each direction of the field. An element's sites are numbered in the structure's order.", "The structure's stability wasn't tested in HSE06.", "The remaining notes are on the crystal's structure and ground state.", "The gap in r²SCAN is typically 20 to 30% too narrow, by our tests."], "caution": "Some of these results are doubtful; see the notes after them.", "structure": {"cell": {"a": 6.485, "b": 12.864, "c": 12.119}, "sites": [["Ba", "4a", 0, 0.1868, 0], ["P", "4a", 0, 0.0682, 0.4482], ["P", "4a", 0, 0.0907, 0.726], ["P", "4a", 0, 0.1879, 0.5779], ["P", "4a", 0, 0.3901, 0.4005], ["P", "4a", 0, 0.4087, 0.2234], ["P", "4a", 0, 0.4471, 0.9404], ["P", "8b", 0.2453, 0.3746, 0.8409], ["P", "8b", 0.2496, 0.0228, 0.1906]], "relaxed_in": "r²SCAN", "starting_structure": "a calculated one from the Materials Project"}, "values": {"electronic_permittivity": 8.13, "refractive_index": 2.85, "principal_refractive_indices": [2.563, 2.982, 2.989], "birefringence": 0.426, "reflectance_below_the_gap": 0.231, "electronic_polarisability_Å3_per_formula_unit": 42.5, "electronic_permittivity_tensor": [[8.93, 0, 0], [0, 6.57, 0], [0, 0, 8.89]], "born_charges_e": [{"site": "Ba", "mean": 3.09, "tensor": [[2.87, 0, 0], [0, 3.68, -0.05], [0, -0.2, 2.73]]}, {"site": "P1", "mean": 0.21, "tensor": [[0.57, 0, 0], [0, -0.57, 0.39], [0, 0.36, 0.62]]}, {"site": "P2", "mean": 0.11, "tensor": [[0.47, 0, 0], [0, -0.28, -0.37], [0, -0.78, 0.13]]}, {"site": "P3", "mean": -1.09, "tensor": [[-1.51, 0, 0], [0, -0.36, -0.11], [0, -0.27, -1.41]]}, {"site": "P4", "mean": -1.13, "tensor": [[-1.89, 0, 0], [0, -0.56, 0.01], [0, -0.05, -0.94]]}, {"site": "P5", "mean": 0.25, "tensor": [[0.64, 0, 0], [0, -0.37, -0.27], [0, -0.25, 0.49]]}, {"site": "P6", "mean": 0.04, "tensor": [[0.44, 0, 0], [0, 0.04, -0.05], [0, -0.19, -0.34]]}, {"site": "P7", "mean": -0.36, "tensor": [[-0.35, -0.25, 0.23], [-0.01, -0.25, -0.07], [0.29, 0.16, -0.46]]}, {"site": "P8", "mean": -0.39, "tensor": [[-0.44, 0.17, 0.05], [0.26, -0.53, 0.13], [-0.02, 0.08, -0.18]]}]}, "ground_state": {"method": "r²SCAN", "program": "dft", "energy_above_hull_meV_per_atom": 0, "magnetic_order": "none"}, "notes_on_the_results": {"notes": ["The field's first k-mesh was too coarse, so HSE06's response is from a finer one.", "Where the gap without exact exchange is narrow or closed, as it is here, HSE06's electronic permittivity can be far off."]}, "run_times": {"this_property": ["HSE06 single point (22 atoms, 12 k-points): 22 s on 16 vCPUs (AMD EPYC).", "HSE06 DFPT permittivity and Born charges with their ground state (22 atoms, 12 k-points): 16 min on 32 vCPUs (AMD EPYC).", "r²SCAN DFPT permittivity and Born charges with their ground state (22 atoms, 12 k-points): 73 s on 16 vCPUs (AMD EPYC).", "r²SCAN DFPT permittivity and Born charges with their ground state (22 atoms, 48 k-points, further k-points of its own for the field's response): 2.0 min on 16 vCPUs (AMD EPYC).", "HSE06 DFPT permittivity and Born charges with their ground state (22 atoms, 75 k-points, further k-points of its own for the field's response): 3.9 min on 32 vCPUs (AMD EPYC).", "Together these used 12 vCPU-hours."]}}